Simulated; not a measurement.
{"formula": "Na2LuMoO4(PO4)", "space_group": "Ibca", "property": "point defect", "of": {"defect": "interstitial O"}, "method": {"name": "HSE06 supercell at one k-point, with the atoms held where r²SCAN left them after a search in PBEsol, and corrected for its size", "program": "VASP 6.6.1, with our DFT code for the band gap and the permittivities, and pydefect 0.10.1 for the correction"}, "notes": ["Charges from +2 to −2 were calculated, in a supercell of 104 atoms whose images lie 11.3 Å apart. There, at one mean-value k-point, away from Γ, VASP relaxed 16 defect structures with PBEsol, and then, with r²SCAN, the best at each charge that the defect held. A relaxation stops, often at its first step in the second functional, once it is predicted to gain under 4 meV more in the first or 8 meV in the second, and that gain is counted. One that runs out of steps may have up to 50 meV left. The size correction (after Kumagai and Oba) uses a static permittivity of 6 to 26 by axis.", "Each charge's spin was chosen at a k-point that splits degenerate levels, and in PBEsol unless another came close there, so a higher one may be the true one. Only its likeliest places were calculated, so a lower one may have been missed. Only the nearest neighbours are listed, so longer bonds may be left out.", "The remaining notes are on the crystal's structure and ground state.", "In a wide-gap oxide of Ti, V, Nb, Ta, Mo or W, the gap in r²SCAN is typically 0 to 15% below the measured edge of absorption, by our tests."], "caution": "Some of these results are doubtful; see the notes after them.", "structure": {"cell": {"a": 6.772, "b": 11.962, "c": 17.936}, "sites": [["Na", "16f", 0.0077, 0.0588, 0.1536], ["Lu", "8d", 0.25, 0.3207, 0], ["Mo", "8e", 0, 0.25, 0.3239], ["P", "8d", 0.25, 0.0676, 0], ["O", "16f", 0.0387, 0.1296, 0.7701], ["O", "16f", 0.0728, 0.1482, 0.0069], ["O", "16f", 0.214, 0.2278, 0.3802], ["O", "16f", 0.2402, 0.009, 0.5684]], "relaxed_in": "r²SCAN", "starting_structure": "a calculated one from the Materials Project"}, "values": {"host_band_gap_eV": 5.71, "stable_charges": [2, 1, 0, -2], "further_charges_may_be_stable": true, "transition_levels": [{"charges": "+2/+1", "above_valence_band_eV": 0.56, "below_conduction_band_eV": 5.15}, {"charges": "+1/0", "above_valence_band_eV": 1.51, "below_conduction_band_eV": 4.2}, {"charges": "0/-2", "above_valence_band_eV": 3.58, "below_conduction_band_eV": 2.13}]}, "ground_state": {"method": "r²SCAN", "program": "our DFT code", "energy_above_hull_meV_per_atom": 19, "magnetic_order": "none"}, "notes_on_the_results": {"notes": ["VASP then ran HSE06 on five of the defect's structures and on the perfect cell, with the atoms held. Those are the states that were stable in r²SCAN or might become so, and the hybrid hasn't tested any other charge. The valence-band top is the perfect cell's highest level, moved by r²SCAN's step from its k-point to the true top, and the gap of 5.7 eV is HSE06's by our DFT code.", "As the Fermi level rises through the gap, the defect's charge goes from +2 to +1, then 0, then −2. (+2/+1) lies 0.56 eV above the valence-band top and 5.15 eV below the conduction-band bottom. (+1/0) lies 1.51 eV above the valence-band top and 4.20 eV below the conduction-band bottom. (0/−2) lies 3.58 eV above the valence-band top and 2.13 eV below the conduction-band bottom. It takes more than one electron at once, but there the charge −1 lies 0.04 eV higher, so near that a negative U isn't shown.", "Counting from the valence-band top, the study from r²SCAN's energies, in the same gap, has (+2/+1) at 0.48 eV; (+1/0) at 1.51 eV; (0/−1) at 3.29 eV; (−1/−2) at 3.48 eV.", "At a charge of −2, it has 2 Mo at 1.87 to 2.37 Å and 2 Na at 2.27 to 2.40 Å, and one Na atom has moved 1.3 Å towards it. At a charge of 0, it has 1 O at 1.51 Å, and one O atom has moved 0.7 Å away from it. At a charge of +1, with one unpaired electron and 93% of the atoms' spin on two O, it has 1 O at 1.35 Å. At a charge of +2, it has 2 O at 1.44 to 1.47 Å, and one O atom has moved 1.0 Å towards it.", "At a charge of +2, HSE06 leaves a force of 1.3 eV/Å, net of any in the perfect cell, on an atom, so that state might gain up to some tenths of an eV by relaxing.", "In the study in r²SCAN, the last hole at a charge of +2 is bound hardly more deeply, if at all, than one that traps itself in the perfect crystal, which gains 0.95 eV with its self-interaction avoided. So it may belong or pass to the host, and that charge may not be stable. In such a compound of Mo, HSE06's gap may be too wide as well as too narrow, and the levels' depths err with it."], "on_the_method": {"known_error": "This sort of defect wasn't checked systematically, but donors' levels deeper than 0.1 eV were 0.3 eV from measured ones on average, and anion vacancies' 0.5 eV."}}, "run_times": {"this_property": ["Our DFT code, r²SCAN single point (52 atoms, 16 k-points): 37 s on 4 vCPUs (Intel Xeon).", "Our DFT code, HSE06 single point with band energies (52 atoms, 16 k-points, bands at 2 k-points): 4.6 min on 32 vCPUs (Intel Xeon).", "Our DFT code, r²SCAN single point with band energies (52 atoms, 45 k-points, bands at 4 k-points): 22 s on 16 vCPUs (Intel Xeon).", "Our DFT code, r²SCAN DFPT Γ-point phonons, permittivity and Born charges with their ground state (52 atoms, 16 k-points, further k-points of its own for the field's response): 9.2 min on 16 vCPUs (Intel Xeon).", "pydefect, finite-size charge corrections, 19 runs: 2 to 5 s each on 4 vCPUs, summing to 54 s.", "Its runs, timed or not, include those on the perfect crystal, and the semilocal search for the defect's structures."]}}